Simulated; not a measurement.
{"formula": "K2OsBr6", "space_group": "I4/mmm", "property": "effective masses", "method": {"name": "r²SCAN+rVV10 without spin–orbit coupling or phonons, as the bare bands' conductivity masses, averaged over each edge's carriers at 300 K", "program": "The DFT code and BoltzTraP2 26.3.1", "known_error": "We have no test on magnets or on bands as narrow as its electrons', whose masses depend strongly on the functional, and whose real carriers often hop as small polarons."}, "notes": ["A carrier's mass is the harmonic mean over directions.", "The distance to the next band is the least at one k-point, among the states within 0.1 eV of the edge.", "The moments are held in their order, which a real crystal may have lost at 300 K. Another order, even of nearly the same energy, can halve or double a heavy mass.", "Values are capped at 50 mₑ. A heavier mass is only rough, and the interpolation's noise can make it far too light.", "The remaining notes are on the crystal's structure and ground state.", "The ground state's two gaps alone don't show whether spin–orbit coupling has inverted the bands.", "Without a U, the gap in r²SCAN+rVV10 of a compound with moments on an open d shell can be several times too narrow.", "With spin–orbit coupling a gap in r²SCAN+rVV10 is usually too narrow, unless the bands are inverted, so it needn't be nearer the real one than the gap without.", "The magnetic orders were compared without spin–orbit coupling, which is strong on Os, and can change which is lowest.", "r²SCAN+rVV10 can choose the wrong magnetic order, or give one to a crystal that really has none."], "caution": "Some of these results are doubtful; see the notes after them.", "values": {"electron_mass_mₑ": 4.0, "electron_masses_by_direction_mₑ": {"in the ab plane": 5.2, "along c": 2.8}, "electron_density_of_states_mass_mₑ": 6.7, "effective_density_of_conduction_states_at_300_K_per_cm3": 4.3e+20, "distance_to_the_next_conduction_band_of_its_spin_eV": 0.0, "hole_mass_mₑ": 2.0, "hole_masses_by_direction_mₑ": {"in the ab plane": 1.3, "along c": "over 50"}, "hole_density_of_states_mass_mₑ": 3.2, "effective_density_of_valence_states_at_300_K_per_cm3": 1.4e+20, "distance_to_the_next_valence_band_of_its_spin_eV": 0.43}, "structure": {"cell": {"a": 7.466, "c": 9.604}, "sites": [["K", "4d", 0, 0.5, 0.25], ["Os", "2a", 0, 0, 0], ["Br", "4e", 0, 0, 0.2553], ["Br", "8h", 0.2373, 0.2373, 0]], "relaxed_in": "r²SCAN+rVV10", "starting_structure": "a measured one from the Crystallography Open Database"}, "ground_state": {"method": "r²SCAN+rVV10", "program": "dft", "energy_above_hull_meV_per_atom": 5, "magnetic_order": "antiferromagnetic", "kind_of_order_is_decided_in_this_method": false}, "notes_on_the_results": {"notes": ["Spin–orbit coupling, which is left out, takes much of r²SCAN+rVV10's gap, so the real masses may be far from these, and even several times lighter.", "Holes: 1.32 mₑ in the ab plane and 77000 along c, with a harmonic mean of 1.98. Their density-of-states mass, with all bands and valleys, is 3.18 mₑ. At the edge's own wavevector, the next band of its spin lies 0.44 eV lower. Among the states within 0.1 eV of the edge, that vertical distance falls to about 0.43 eV.", "The gap of these bands, 0.30 eV, is well under HSE06's, 1.38, so their edges may be other states than the real ones, or have other shapes.", "The magnetic cell is twice as large as the crystal's primitive cell. That folds the bands, so the next band can be the same one, brought from another wavevector.", "The remaining notes are on the crystal's structure and ground state.", "The crystal's relaxation began in space group Fm-3m with 9 atoms in the primitive cell, and didn't keep that symmetry.", "The crystal lies 5 meV per atom above another structure of this formula, one from our own calculations in space group P2_1/c.", "The magnetic order is undecided, since the states that were compared may fill their orbitals differently.", "Against the structure on which the magnetic orders were first compared, the lowest one's relaxation strains the crystal by up to 6.0% and shifts atoms by up to 0.12 Å.", "By the formula's charges, its Os has four 5d electrons, and in an octahedron spin–orbit coupling usually leaves such an ion with no moment (J = 0). So the real crystal may well have no moments on Os, and no order of them. In our tests K₂OsBr₆ and Ba₂YIrO₆ kept their moments even with the coupling, though both are really non-magnetic (Warzanowski et al., doi:10.1103/PhysRevB.108.125120, 2023; and Hammerath et al., arXiv:1707.06027, 2017)."]}, "run_times": {"this_property": ["r²SCAN+rVV10 single point with band energies, 6 runs (18 atoms, 72 k-points, spin-polarised): from 10 s (bands at 1 k-point) to 54 s (bands at 320 k-points) on 16 vCPUs (AMD EPYC), summing to 3.0 min.", "BoltzTraP2, band interpolation and Boltzmann transport (18 atoms, 8 bands, 189 irreducible k-points): 4 s on 4 vCPUs (AMD EPYC).", "Together these used 48 vCPU-minutes."]}}